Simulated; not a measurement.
{"formula": "LaAlO3", "space_group": "R-3c", "property": "a dopant's or impurity's charge states, levels and formation energy", "of": {"defect": "Er on Al's site"}, "series": ["Guests on Al's site in LaAlO3 (R-3c)", "Er on Al's site in different crystals"], "results": {"r²SCAN": {"method": {"name": "r²SCAN supercell at one k-point, searched from several starting structures in PBEsol, corrected for its size, and set against HSE06's band edges, with the 4f electrons of Er held in the core, as many as Er³⁺ has", "program": "VASP 6.6.1 for the supercells and the alignment of the band edges, and our DFT code for the host's permittivities, gap in HSE06 and competing phases, with our own scripts for the search, the relaxations and the size correction", "known_error": "As it's run here, against 16 measured levels of s and p elements on a site (12 in Si or Ge), this method was 0.09 eV off on average, or 7% of the gap (34% at worst), where guessing mid-gap is 31% off. That passed our mark. It gave no value for 2 more. The tests of the method as it's run here weren't blind: the calculation, and our rules for which values count, were refined after results on those cases had been seen, though nothing was fitted to them. Any level at which the 4f shell of Er gains or loses an electron is missing, and so is any charge that needs one. Localised holes have come out as much as 0.8 eV too deep, which for Zn in Ga₂O₃ was 108% of the measured depth. Formation energies were checked only for 8 interstitial 3d metals in Si, and were 0.43 eV (16%) from measured ones on average, and mostly too low.", "formation_energies": "They are VASP's, all raised by 0.51 eV, which is our DFT code's difference from it on single points at a charge of 0, each with its own elements. That is because VASP's PAW files here are lighter. The codes' difference can change with the guest's valence and bonds, so at another charge most of that shift may not apply."}, "values": {"host_band_gap_in_HSE06_eV": 5.32, "stable_charges": [1, 0], "transition_levels": [{"charges": "+1/0", "rests_on": "the carrier's orbital in the distorted cell without it, which avoids self-interaction", "above_valence_band_eV": 0.65, "below_conduction_band_eV": 4.67, "kind": "hole localised at the defect"}], "formation_energy_with_fermi_level_at_valence_band_top_eV": {"+1": 1.12, "0": 1.77}, "formation_energy_with_fermi_level_in_mid_gap_eV": 1.77, "growth_for_these_energies": {"chemical_potentials_from_elements_at_0_K_eV": {"Er": 0.0, "Al": 0.0}}, "unpaired_electrons_outside_4f_shells": {"+1": 1, "0": 0}, "capture_of_a_carrier": {"charge_before": 1, "captures": "electron", "zero_phonon_line_eV": 4.67, "relaxation_energy_eV": 1.1, "mean_phonon_energy_meV": 59, "huang_rhys_factor": 18.6, "classical_barrier_to_nonradiative_capture_eV": 2.89, "emission_peak_if_radiative_eV": 3.57, "emission_width_at_300_K_eV": 0.67}}, "bader_charges": {"method": "Bader's partition of r²SCAN's density in our DFT code, on VASP's structures and spins, in units of e. They are usually much smaller than formal charges.", "by_the_cell's_charge": {"0": {"guest": 2.07, "atom_that_it_replaces": 2.6, "nearest_neighbours": [{"element": "O", "count": 6, "mean_charge": -1.49, "in_the_perfect_crystal": -1.58}]}}}, "second_code": {"method": "Our DFT code repeated the stable states in r²SCAN as single points on VASP's structures and spins, with its own PAW files and its own energies of the elements. It then searched each for a lower electronic state, with the spin free and the atoms held. The structures, the band edges, any change in a larger supercell and any hydrogen-like estimate are taken from the first calculation, so those aren't checked. For a localised carrier only the closed shell at its structure was repeated, since its energy is taken from that.", "levels_above_valence_band": {"(+1/0)": {"VASP_eV": 0.65, "dft_eV": 0.64, "difference_as_percent_of_the_gap": -0.1}}, "formation_energy_from_the_elements_in_mid_gap": {"VASP_eV": 1.26, "dft_eV": 1.77, "difference_as_percent": 40.6}, "search_by_charge": {"0": "It found no state more than 0.05 eV lower."}}}, "HSE06": {"method": {"name": "HSE06 supercell at one k-point, with the atoms relaxed from where r²SCAN left them after a search in PBEsol, and corrected for its size, with the 4f electrons of Er held in the core, as many as Er³⁺ has", "program": "Our DFT code, after the semilocal runs in VASP 6.6.1, with our own scripts for the search, the relaxations and the size correction", "known_error": "As it's run here, against 18 measured levels of s and p elements on a site (13 in Si or Ge), this method was 0.08 eV off on average, or 9% of the gap (36% at worst), and mostly too high, where guessing mid-gap is 32% off. That passed our mark. The tests of the method as it's run here weren't blind: the calculation, and our rules for which values count, were refined after results on those cases had been seen, though nothing was fitted to them. Any level at which the 4f shell of Er gains or loses an electron is missing, and so is any charge that needs one. It usually binds a localised hole less deeply than the study in r²SCAN does."}, "values": {"host_band_gap_eV": 5.48, "stable_charges": [1, 0], "transition_levels": [{"charges": "+1/0", "above_valence_band_eV": 0.32, "below_conduction_band_eV": 5.16}], "capture_of_a_carrier": {"charge_before": 1, "captures": "electron", "zero_phonon_line_eV": 5.16, "relaxation_energy_eV": 1.28, "mean_phonon_energy_meV": 62, "huang_rhys_factor": 20.8, "classical_barrier_to_nonradiative_capture_eV": 2.96, "emission_peak_if_radiative_eV": 3.89, "emission_width_at_300_K_eV": 0.72}}}, "DD-RSH-CAM": {"method": {"name": "DD-RSH-CAM supercell at one k-point, with the atoms relaxed from where r²SCAN left them after a search in PBEsol, and corrected for its size, with the 4f electrons of Er held in the core, as many as Er³⁺ has", "program": "Our DFT code, after the semilocal runs in VASP 6.6.1, with our own scripts for the search, the relaxations and the size correction", "known_error": "As it's run here, against 16 measured levels of s and p elements on a site (13 in Si or Ge), this method was 0.10 eV off on average, or 10% of the gap (42% at worst), and mostly too high, where guessing mid-gap is 31% off. That passed our mark. It gave no value for 2 more. The tests of the method as it's run here weren't blind: the calculation, and our rules for which values count, were refined after results on those cases had been seen, though nothing was fitted to them. Any level at which the 4f shell of Er gains or loses an electron is missing, and so is any charge that needs one. Localised holes have come out over 1 eV too deep, which for Li in MgO is over 150% of the measured depth."}, "values": {"host_band_gap_eV": 6.42, "stable_charges": [1, 0], "further_charges_may_be_stable": true, "transition_levels": [{"charges": "+1/0", "above_valence_band_eV": 1.1, "below_conduction_band_eV": 5.32}], "capture_of_a_carrier": {"charge_before": 1, "captures": "electron", "zero_phonon_line_eV": 5.32, "relaxation_energy_eV": 1.45, "mean_phonon_energy_meV": 63, "huang_rhys_factor": 23.2, "classical_barrier_to_nonradiative_capture_eV": 2.57, "emission_peak_if_radiative_eV": 3.86, "emission_width_at_300_K_eV": 0.78}}}}, "agreement": "The functionals r²SCAN, HSE06 and DD-RSH-CAM agree that this defect can turn positive (a donor level), and that it is stable at a charge of +1 and 0. A level counts here however deep it is, and needn't dope the crystal. Further charges may be stable in DD-RSH-CAM. The one level that can be compared is (+1/0): r²SCAN, HSE06 and DD-RSH-CAM put it 12%, 6% and 17% of the way up their gaps, and differ by 11% of the gap. These results aren't independent: the hybrids start from r²SCAN's structures and spins, or from each other's, and try no other charge, and r²SCAN takes HSE06's band edges.", "formation_energy_from_the_elements_in_mid_gap": {"about": "The guest comes from its element at 0 K, and any atom that it replaces returns to its own, so no compound limits their chemical potentials. The Fermi level is in the middle of HSE06's gap, and each method has its own lowest charge there. The elements have r²SCAN's structures and magnetic orders in each method, but for weak moments and moves worth under 0.05 eV, and any change that r²SCAN found in a larger supercell is added in each. Unless it's noted otherwise, the r²SCAN and rev-vdW-DF2 values are VASP's, shifted by our DFT code's difference from it on single points in r²SCAN. The HSE06 value comes from the same code and supercells as its levels, with no dispersion forces. The rev-vdW-DF2 value comes from single points in VASP on r²SCAN's structures and spins, at each charge within 0.5 eV of the lowest in r²SCAN. HSE06's and rev-vdW-DF2's formation energies haven't been checked against measurements. The shift of VASP's values is 0.51 eV upwards. The 4f electrons of Er are held in the core, in the metal too, which may move all these values alike by some tenths of an eV.", "r²SCAN": {"program": "VASP, shifted towards our DFT code", "charge": 0, "energy_eV": 1.77}, "HSE06": {"program": "our DFT code", "charge": 0, "energy_eV": 1.73, "by_charge_with_fermi_level_at_valence_band_top_eV": {"+1": 1.41, "0": 1.73}}, "rev-vdW-DF2": {"program": "VASP, shifted towards our DFT code", "charge": 0, "energy_eV": 1.94}, "agreement": {"on_the_sign": "they agree", "spread_eV": 0.21, "spread_as_percent_of_the_mean_size": 12}}, "explaining_quantities": {"about": "These are for the first supercell, and the charges that came out stable, except those whose energy is only an estimate. Each functional relaxes from the last one's structure, and stops once it's predicted to gain under 8 meV more (16 in r²SCAN, after its first step), so distances may be a few hundredths of an Å off its own minimum, or still the last one's. One k-point can split bonds that should be equal, by as much as 6% for a soft centre in a narrow gap, and so a splitting of that size doesn't show a real distortion. A guest's move off its site may be false too. Orbitals are Kohn–Sham ones at the supercell's one k-point, which misses the band edges, and count from that functional's own valence-band top with no correction for the cell's charge, so they aren't transition levels. The nearest atoms needn't all be bonded.", "host_band_edges_on_r²SCAN's_structure_with_the_mean_potentials_aligned": {"r²SCAN": {"valence_band_top_eV": 0.0, "conduction_band_bottom_eV": 4.39}, "HSE06": {"valence_band_top_eV": -0.78, "conduction_band_bottom_eV": 4.54}}, "host_static_permittivity_in_r²SCAN_principal_values": [26.1, 26.1, 29.2], "r²SCAN": {"moments_and_shares": "within VASP's atomic spheres", "nearest_atoms_of_the_replaced_atom_Å": {"O": [1.9, 1.9, 1.9, 1.9, 1.9, 1.9]}, "by_charge": {"+1": {"nearest_atoms_Å": {"O": [2.09, 2.09, 2.09, 2.1, 2.11, 2.14]}, "guest_off_its_site_Å": 0.03, "largest_move_of_a_host_atom_Å": 0.39, "percent_of_the_trapped_carrier_on_the_guest": 5}, "0": {"nearest_atoms_Å": {"O": [2.1, 2.1, 2.1, 2.1, 2.1, 2.1]}, "guest_off_its_site_Å": 0.0, "largest_move_of_a_host_atom_Å": 0.27, "the_cell's_moment_μB": 0, "highest_filled_orbital": {"eV": -0.05, "percent_on_the_guest": 1}, "lowest_empty_orbital": {"eV": 4.82, "percent_on_the_guest": 0}}}}, "HSE06": {"moments_and_shares": "Hirshfeld's and Voronoi's, in our DFT code", "nearest_atoms_of_the_replaced_atom_Å": {"O": [1.9, 1.9, 1.91, 1.91, 1.91, 1.91]}, "by_charge": {"+1": {"nearest_atoms_Å": {"O": [2.1, 2.1, 2.1, 2.11, 2.12, 2.17]}, "guest_off_its_site_Å": 0.04, "largest_move_of_a_host_atom_Å": 0.43, "the_cell's_moment_μB": 1, "moment_on_the_guest_μB": 0.01, "highest_filled_orbital": {"eV": -0.07, "percent_on_the_guest": 0}, "lowest_empty_orbital": {"eV": 1.46, "percent_on_the_guest": 1}}, "0": {"nearest_atoms_Å": {"O": [2.11, 2.11, 2.11, 2.11, 2.11, 2.12]}, "guest_off_its_site_Å": 0.0, "largest_move_of_a_host_atom_Å": 0.28, "the_cell's_moment_μB": 0, "highest_filled_orbital": {"eV": -0.06, "percent_on_the_guest": 0}, "lowest_empty_orbital": {"eV": 6.0, "percent_on_the_guest": 0}}}}, "DD-RSH-CAM": {"moments_and_shares": "Hirshfeld's and Voronoi's, in our DFT code", "nearest_atoms_of_the_replaced_atom_Å": {"O": [1.9, 1.9, 1.9, 1.9, 1.91, 1.91]}, "by_charge": {"+2": {"is_settled": false, "nearest_atoms_Å": {"O": [2.02, 2.02, 2.11, 2.11, 2.11, 2.23]}, "guest_off_its_site_Å": 0.15, "largest_move_of_a_host_atom_Å": 1.44, "the_cell's_moment_μB": 0, "highest_filled_orbital": {"eV": -0.05, "percent_on_the_guest": 0}, "lowest_empty_orbital": {"eV": 6.31, "percent_on_the_guest": 9}}, "+1": {"nearest_atoms_Å": {"O": [2.11, 2.11, 2.12, 2.12, 2.12, 2.18]}, "guest_off_its_site_Å": 0.05, "largest_move_of_a_host_atom_Å": 0.45, "the_cell's_moment_μB": 1, "moment_on_the_guest_μB": 0.01, "highest_filled_orbital": {"eV": -0.08, "percent_on_the_guest": 0}, "lowest_empty_orbital": {"eV": 3.13, "percent_on_the_guest": 1}}, "0": {"nearest_atoms_Å": {"O": [2.11, 2.11, 2.11, 2.11, 2.11, 2.12]}, "guest_off_its_site_Å": 0.0, "largest_move_of_a_host_atom_Å": 0.28, "the_cell's_moment_μB": 0, "highest_filled_orbital": {"eV": -0.06, "percent_on_the_guest": 0}, "lowest_empty_orbital": {"eV": 7.04, "percent_on_the_guest": 0}}}}}, "structure": {"host": {"relaxed_in": "r²SCAN", "relaxed_by": "our DFT code", "cell": {"a": 5.369, "c": 13.111}, "sites": [["La", "6a", 0, 0, 0.25], ["Al", "6b", 0, 0, 0], ["O", "18e", 0.47, 0, 0.25]], "starting_structure": "a measured one from the Crystallography Open Database"}, "defect_in_r²SCAN": {"supercell_vectors_Å": [[-5.369, 3.1, 8.74], [-5.369, -3.1, -8.74], [0.0, -6.199, 8.74]], "the_16_nearest_atoms_from_the_guest_by_charge_Å": {"+1": [["O", -1.64, -0.57, 1.16], ["O", 0.29, 1.72, 1.15], ["O", 1.64, 0.56, -1.18], ["O", -1.29, 1.16, -1.17], ["O", 1.29, -1.03, 1.31], ["O", -0.42, -1.61, -1.35], ["La", 0.03, 0.05, -3.32], ["La", 0.02, 0.01, 3.34], ["La", 2.75, 1.6, 1.11], ["La", -2.73, 1.63, 1.12], ["La", -2.83, -1.53, -1.04], ["La", 0.0, 3.21, -1.06], ["La", 2.79, -1.57, -1.09], ["La", -0.02, -3.19, 1.16], ["Al", 2.73, 1.57, -2.19], ["Al", 0.04, -3.16, -2.18]], "0": [["O", -0.32, -1.73, -1.15], ["O", 1.28, -1.11, 1.24], ["O", -1.28, 1.11, -1.24], ["O", -1.64, -0.53, 1.2], ["O", 0.32, 1.73, 1.15], ["O", 1.64, 0.53, -1.2], ["La", 0.0, 0.0, -3.32], ["La", 0.0, 0.0, 3.32], ["La", -2.76, -1.58, -1.11], ["La", 2.76, 1.58, 1.11], ["La", -0.01, -3.18, 1.1], ["La", 0.01, 3.18, -1.1], ["La", 2.76, -1.6, -1.1], ["La", -2.76, 1.61, 1.1], ["Al", -2.73, -1.55, 2.22], ["Al", 2.73, 1.56, -2.22]]}}}, "notes": {"on all the methods": ["Charges from +2 to −2 were calculated, in a supercell of 80 atoms whose images lie 10.7 Å apart. There, at one mean-value k-point, away from Γ, VASP relaxed 22 defect structures with PBEsol, and then, with r²SCAN, the best at each charge that the defect held. A relaxation stops, often at its first step in the second functional, once it is predicted to gain under 4 meV more in the first or 8 meV in the second (16 after its first step), and that gain is counted. One that runs out of steps may have up to 50 meV left. The size correction (after Kumagai and Oba) uses a static permittivity of 26 to 29 by axis. Of the structures in PBEsol, 4 began from random distortions, at a charge of 0. Where PBEsol left other forms near the best there, the lowest few were relaxed in r²SCAN too. That stage found no clearly lower state that is counted.", "With r²SCAN, VASP also ran the states that are stable or nearly so in a larger supercell, of 200 atoms whose images lie 14.2 Å apart, but not every run there finished and came to rest. So they all keep the first cell's energies.", "An electron that might trap itself beside it wasn't sought.", "Only the nearest neighbours are listed, so longer bonds may be left out.", "Every value leaves out spin–orbit coupling, which in r²SCAN hardly changes the host's gap.", "The host was relaxed with its symmetry kept. On a coarser k-mesh that both codes took, VASP's gap with the supercell's PAW files differs from our DFT code's in HSE06 by +0.005 eV (+0.1%), and in DD-RSH-CAM by +0.012 eV (+0.2%).", "DD-RSH-CAM's share of exact exchange comes from the electronic permittivity in r²SCAN, and wasn't made self-consistent. Fitted to the screening in the random-phase approximation on r²SCAN's bands, its inverse range is 1.53 Å⁻¹.", "The search can still miss a lower structure. In 91 settled defects of a random sample, twelve further random starting structures at each charge that they held lowered the least energy at some Fermi level by over 0.1 eV in 11, in r²SCAN's first supercell. The median of those falls was 0.4 eV (17% of the gap), and the largest 1.9 eV. Counting unstable charges too, 27 of 424 states fell by over 0.1 eV. This record's values include no such further random structures.", "To scale any error here, 0.1 eV is 1.9% of this crystal's gap in HSE06. The tests and other runs of ours that the methods' notes cite mostly used earlier builds of the programs."], "on r²SCAN": ["Aligned by the mean electrostatic potential, HSE06's valence-band top lies 0.78 eV below r²SCAN's, and its conduction-band bottom 0.14 eV above r²SCAN's, whose gap is 4.39 eV with the supercell's settings. Unless it is said below, a deep level stays put while those edges move, so its depth changes by that edge's shift.", "At the level (+1/0) the hole is localised on a single O (one with 2 Al and 4 La neighbours). Its energy is taken from the orbital that it empties, in the distorted cell with that orbital filled, since r²SCAN would spread it out, and moves with the valence-band top from r²SCAN to HSE06.", "At a charge of 0, it has 6 O at 2.10 Å, where Al had 6 O at 1.90 Å. At a charge of +1 the defect has the localised hole. 48% of its orbital is on one O, with 32% in all on two more O nearby. The first O's 2 bonds to Al, of 1.90 Å, lengthen by between 0.03 and 0.06 Å, and its 4 bonds to La, of 2.49 to 2.89 Å, lengthen by between 0.02 and 0.09 Å. Farther out, one O at 2.58 Å moves most, by 0.26 Å inwards.", "At a charge of +1 the defect can capture an electron from the conduction-band bottom, which frees 4.67 eV. The atoms then move, by 2.6 amu^½ Å in mass-weighted distance, and give 1.10 eV to phonons, so the emission peaks at 3.57 eV. Of that relaxation, 0.33 eV is the correction for the cell's size, mostly for the ions' polarisation beyond it. The motion and its forces are only those within the cell. By the forces that set off that motion, the phonons' mean energy is 59 meV, and so the Huang–Rhys factor is 19. That makes the band 0.60 eV wide at half its height in the cold, and 0.67 eV at 300 K. The two states' parabolas cross 2.9 eV up, which is the classical barrier to capture without light. Any error in HSE06's gap passes into these energies. Stiff modes rule the phonons' mean energy, so the Huang–Rhys factor is a lower bound. This isn't the light of a transition within Er's own d or f shells, which wasn't calculated. In our tests of an earlier version of this method in GaN, emission peaks were 0.15 to 0.9 eV too low, or 4 to 26% of its gap.", "The 4f electrons of Er are held in the core, so any band edge, level or trapping that they would bring is left out. Much of the conduction-band bottom lies on La, whose 4f levels r²SCAN misplaces, so the defect's levels are less sure than usual.", "By this method a hole also traps itself in the perfect crystal, by 0.36 eV, so no more than the rest of its depth binds it to the defect.", "With the Fermi level at the valence-band top, the formation energy is 2.30 eV at a charge of +2. By these runs that charge is never stable, and in a larger cell the defect may not keep it.", "HSE06 often makes so wide a gap too narrow, by a few tenths of an eV or, in the widest, by over 2 eV, so levels may lie further from one edge or both than is given, and one just inside the true gap may be missed. The edges' error also passes into the formation energies of charged states, and of those with a shallow or localised carrier.", "The formation energies count from the elements at 0 K, and not from a real growth, since a compound that limits that is held out so that predictions can be checked on it. So they don't tell how readily the defect forms, and may be below zero."], "on HSE06": ["Our DFT code then relaxed the perfect cell and three of the defect's structures in HSE06, on the same lattice. The perfect cell's atoms moved by up to 0.03 Å, which gained 0.03 eV, and the defect's structures were given the same moves beforehand. The valence-band top and the gap of 5.48 eV are HSE06's by our DFT code for the crystal's own cell, whose atoms were relaxed likewise, but on a k-mesh and with its symmetry kept. That widened the gap by 0.16 eV.", "At each structure's end our DFT code searched for a lower electronic state, with the net spin free. The atoms were held in that search, so it can miss a state that is lower only once they have moved. For the states that count it found none more than 0.03 eV lower.", "As the Fermi level rises through the gap, the defect's charge goes from +1 to 0. (+1/0) lies 0.32 eV above the valence-band top and 5.16 eV below the conduction-band bottom. No negative state was found to be stable in the gap.", "Counting from the valence-band top, the study from r²SCAN's energies, in HSE06's gap of 5.32 eV on r²SCAN's structure, has (+1/0) at 0.65 eV. That study's energy at a charge of +1 isn't plain r²SCAN's, whose self-interaction tends to spread a carrier. The trapped hole's energy is taken from its orbital, as calculated in the same structure without that carrier.", "At a charge of 0, it has 6 O at 2.11 Å, where Al had 6 O at 1.91 Å. At a charge of +1, with one unpaired electron and 76% of the atoms' spin on two O, it has 6 O at 2.10 to 2.17 Å, where Al had 6 O at 1.91 Å.", "At a charge of +2 it can rearrange, but the best such structure that was found misses being stable by 0.61 eV where it comes nearest: it has 6 O at 2.01 to 2.22 Å, where Al had 6 O at 1.91 Å, and one O atom has moved 1.4 Å off its site, and two O have formed a bond of 1.46 Å.", "The defect's own relaxation in HSE06 gained 0.08 eV at +2, 0.04 eV at +1 and 0.01 eV at 0. With self-interaction taken out, the study in r²SCAN traps a hole 0.65 eV from the valence-band top, at a charge of +1. Methods can differ by half an eV or more on such a carrier, even on one structure.", "At a charge of +1 the defect can capture an electron from the conduction-band bottom, which frees 5.16 eV. The atoms then move, by 2.8 amu^½ Å in mass-weighted distance, and give 1.28 eV to phonons, so the emission peaks at 3.89 eV. Of that relaxation, 0.33 eV is the correction for the cell's size, mostly for the ions' polarisation beyond it. The motion and its forces are only those within the cell. By the forces that set off that motion, the phonons' mean energy is 62 meV, and so the Huang–Rhys factor is 21. That makes the band 0.66 eV wide at half its height in the cold, and 0.72 eV at 300 K. The two states' parabolas cross 3.0 eV up, which is the classical barrier to capture without light. Any error in HSE06's gap passes into these energies. Stiff modes rule the phonons' mean energy, so the Huang–Rhys factor is a lower bound. This isn't the light of a transition within Er's own d or f shells, which wasn't calculated. This hybrid's light, as it's calculated here, wasn't checked against measurement.", "The 4f electrons of Er are held in the core, so any band edge, level or trapping that they would bring is left out. Much of the conduction-band bottom lies on La, whose 4f levels r²SCAN misplaces, so the defect's levels are less sure than usual.", "HSE06 often makes so wide a gap too narrow, by a few tenths of an eV or, in the widest, by over 2 eV, so levels may lie further from one edge or both than is given, and one just inside the true gap may be missed.", "The search can miss holes that are trapped on separate anions, and the hybrid was given a further start for them only where its notes say so, on one choice of atoms. So a state with several holes may lie lower than any here, by some tenths of an eV or more, which would move or add levels on the valence band's side."], "on DD-RSH-CAM": ["Our DFT code then relaxed the perfect cell and three of the defect's structures in DD-RSH-CAM, on the same lattice. The perfect cell's atoms moved by up to 0.02 Å, which gained 0.02 eV, and the defect's structures were given the same moves beforehand. The valence-band top and the gap of 6.42 eV are DD-RSH-CAM's by our DFT code for the crystal's own cell, whose atoms were relaxed likewise, but on a k-mesh and with its symmetry kept. That widened the gap by 0.10 eV. DD-RSH-CAM's share of exact exchange falls from 100% at short range to 23% at long range, which is the inverse of the crystal's electronic permittivity, and is half way between at 0.3 Å.", "At a charge of +2, some of the holes are in a bond between the host's own O atoms. In DD-RSH-CAM the lowest such bond that we found in the perfect crystal, calculated likewise, has its own level (+2/0) 0.89 eV above the valence-band top. The defect's state in DD-RSH-CAM lies 0.56 eV higher than it would with such holes in such bonds far away (by that bond's energy in the first supercell), so they are taken as the host's, and that method counts no charge from +2 up. Whether a charge more positive than +1 is stable isn't known.", "At each structure's end our DFT code searched for a lower electronic state, with the net spin free. The atoms were held in that search, so it can miss a state that is lower only once they have moved. For the states that count it found none more than 0.03 eV lower.", "As the Fermi level rises through the gap, the defect's charge seems to go from +2 to +1, then 0. (+2/+1) isn't settled, and came out 0.08 eV above the valence-band top and 6.33 eV below the conduction-band bottom. (+1/0) lies 1.10 eV above the valence-band top and 5.32 eV below the conduction-band bottom. No negative state was found to be stable in the gap.", "Counting from the valence-band top, the study from r²SCAN's energies, in HSE06's gap of 5.3 eV, has (+1/0) at 0.65 eV. That puts (+1/0) 4.67 eV below HSE06's conduction-band bottom. That study's energy at a charge of +1 isn't plain r²SCAN's, whose self-interaction tends to spread a carrier. The trapped hole's energy is taken from its orbital, as calculated in the same structure without that carrier.", "At a charge of 0, it has 6 O at 2.11 Å, where Al had 6 O at 1.90 Å. At a charge of +1, with one unpaired electron and 64% of the atoms' spin on one O, it has 6 O at 2.11 to 2.18 Å, where Al had 6 O at 1.90 Å. At a charge of +2, it has 6 O at 2.02 to 2.23 Å, where Al had 6 O at 1.90 Å, and one O atom has moved 1.4 Å off its site, and two O have formed a bond of 1.43 Å.", "The defect's own relaxation in DD-RSH-CAM gained 0.12 eV at +2, 0.09 eV at +1 and 0.03 eV at 0. With self-interaction taken out, the study in r²SCAN traps a hole 0.65 eV from the valence-band top, at a charge of +1. Methods can differ by half an eV or more on such a carrier, even on one structure.", "At a charge of +1 the defect can capture an electron from the conduction-band bottom, which frees 5.32 eV. The atoms then move, by 3.0 amu^½ Å in mass-weighted distance, and give 1.45 eV to phonons, so the emission peaks at 3.86 eV. Of that relaxation, 0.33 eV is the correction for the cell's size, mostly for the ions' polarisation beyond it. The motion and its forces are only those within the cell. By the forces that set off that motion, the phonons' mean energy is 63 meV, and so the Huang–Rhys factor is 23. That makes the band 0.71 eV wide at half its height in the cold, and 0.78 eV at 300 K. The two states' parabolas cross 2.6 eV up, which is the classical barrier to capture without light. Any error in DD-RSH-CAM's gap passes into these energies. Stiff modes rule the phonons' mean energy, so the Huang–Rhys factor is a lower bound. This isn't the light of a transition within Er's own d or f shells, which wasn't calculated. This hybrid's light, as it's calculated here, wasn't checked against measurement.", "The 4f electrons of Er are held in the core, so any band edge, level or trapping that they would bring is left out. Much of the conduction-band bottom lies on La, whose 4f levels r²SCAN misplaces, so the defect's levels are less sure than usual. That near the valence-band top, and at so high a charge, (+2/+1) may not lie in the gap at all, given the error of the correction for the cell's size.", "In our tests on oxides of Zn, Cd or main-group metals, DD-RSH-CAM's gap was usually wider than the measured one, in nine of them by 0.7 eV on average. So this gap may be too wide, and levels may lie nearer one edge or both than is given.", "The search can miss holes that are trapped on separate anions, and the hybrid was given a further start for them only where its notes say so, on one choice of atoms. So a state with several holes may lie lower than any here, by some tenths of an eV or more, which would move or add levels on the valence band's side.", "This Er has no valence electron left to give once the defect's charge is 0, so at +2 the further holes are on the host's atoms."]}, "run_times": ["HSE06 single point, with a search for lower states, in our DFT code, 2 runs (80 atoms): 117 to 240 s each on 8 vCPUs (AMD EPYC).", "HSE06 relaxation, with a search for lower states, in our DFT code, 4 runs (80 atoms): 300 to 2,268 s each on 8 vCPUs (AMD EPYC, Intel Xeon).", "HSE06 band edges of the host in our DFT code (10 atoms): 9 s on 16 vCPUs (AMD EPYC).", "HSE06 relaxation of the host's own cell in our DFT code (10 atoms): 35 s on 8 vCPUs (Intel Xeon).", "HSE06 band edges of the host in our DFT code (10 atoms): 36 s on 8 vCPUs (Intel Xeon).", "DD-RSH-CAM single point, with a search for lower states, in our DFT code, 2 runs (80 atoms): 227 to 349 s each on 8 vCPUs (AMD EPYC).", "DD-RSH-CAM relaxation, with a search for lower states, in our DFT code, 4 runs (80 atoms): 354 to 1,443 s each on 8 vCPUs (AMD EPYC).", "DD-RSH-CAM band edges of the host in our DFT code (10 atoms): 19 s on 16 vCPUs (AMD EPYC).", "DD-RSH-CAM relaxation of the host's own cell in our DFT code (10 atoms): 54 s on 8 vCPUs (Intel Xeon).", "DD-RSH-CAM band edges of the host in our DFT code (10 atoms): 38 s on 8 vCPUs (AMD EPYC).", "HSE06 single point of a reference in our DFT code, 2 runs (1 to 2 atoms): 11 to 30 s each on 8 vCPUs (AMD EPYC).", "r²SCAN single point, with a search for lower states, in our DFT code, 3 runs (80 atoms): 42 to 43 s each on 8 vCPUs (AMD EPYC).", "r²SCAN single point of a reference in our DFT code, 2 runs (1 to 2 atoms): 3 to 5 s each on 8 vCPUs (AMD EPYC)."]}